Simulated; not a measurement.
{"series": "A free film of polar orthorhombic (Pca2₁) ZrO2 with (111) faces, in a 1×2 cell, at its crystal's own lattice, with 1 × (O²⁻ added on the polarisation's positive face and O²⁻ taken off on its negative one) in the cell", "what_changes": "the thickness", "about": "These values are gathered from the members' own records, and the series may have further members that aren't given here. A pair of members is compared in the methods that have both. The methods disagree on it if two put it in opposite orders, each by more than any stated margin, and it's otherwise too close to tell if one is within that margin. Signs are counted likewise. A percentage is null where the mean size is within the margin. Agreement between methods doesn't show that they're right.", "quantities": [{"quantity": "the mean surface energy of its two faces, in J/m²", "methods_and_checks": ["Single points, in VASP unless another code is named, on r²SCAN+rVV10 structures that the learned potential PET-MAD searched, at 0 K with static nuclei. One-shot HSE06 is HSE06's energy and levels on r²SCAN+rVV10's orbitals, without self-consistency. It hasn't been checked against measurements. A search with twice the effort, from another seed, found a lower form, by over 0.02 J/m², in 3 of 34 films with an ending or moved ions that keep their phase. The largest gain was 0.09 J/m², or 8% of their mean surface energy. The records give the forms so found, but a film with no such start may have missed as much."], "members": [{"member": "2 layers", "note": "It has left its phase, as it was cut."}, {"member": "3 layers", "r²SCAN+rVV10": 1.493, "r²SCAN": 1.261, "PBEsol": 1.206, "LDA": 1.451, "one-shot HSE06": 1.169, "HSE06": 1.168}, {"member": "4 layers", "r²SCAN+rVV10": 1.517, "r²SCAN": 1.284, "PBEsol": 1.223, "LDA": 1.463, "one-shot HSE06": 1.19}, {"member": "5 layers", "r²SCAN+rVV10": 1.514, "r²SCAN": 1.281, "PBEsol": 1.22, "LDA": 1.46, "one-shot HSE06": 1.188}], "agreement": {"margin": 0.02, "all methods": {"on_each_member's_sign": {"agree": 3, "disagree": 0}, "on_each_pair's_order": {"agree": 0, "disagree": 0, "too_close_to_tell": 3}}, "r²SCAN against r²SCAN+rVV10": {"on_each_member's_sign": {"agree": 3, "disagree": 0}, "on_each_pair's_order": {"agree": 1, "disagree": 0, "too_close_to_tell": 2}, "mean_difference": -0.233, "mean_absolute_difference_as_percent_of_the_mean_size": 15.4, "mean_absolute_difference_in_changes_between_members_as_percent_of_their_mean_size": null}, "PBEsol against r²SCAN+rVV10": {"on_each_member's_sign": {"agree": 3, "disagree": 0}, "on_each_pair's_order": {"agree": 0, "disagree": 0, "too_close_to_tell": 3}, "mean_difference": -0.292, "mean_absolute_difference_as_percent_of_the_mean_size": 19.3, "mean_absolute_difference_in_changes_between_members_as_percent_of_their_mean_size": null}, "LDA against r²SCAN+rVV10": {"on_each_member's_sign": {"agree": 3, "disagree": 0}, "on_each_pair's_order": {"agree": 0, "disagree": 0, "too_close_to_tell": 3}, "mean_difference": -0.05, "mean_absolute_difference_as_percent_of_the_mean_size": 3.3, "mean_absolute_difference_in_changes_between_members_as_percent_of_their_mean_size": null}, "one-shot HSE06 against r²SCAN+rVV10": {"on_each_member's_sign": {"agree": 3, "disagree": 0}, "on_each_pair's_order": {"agree": 1, "disagree": 0, "too_close_to_tell": 2}, "mean_difference": -0.326, "mean_absolute_difference_as_percent_of_the_mean_size": 21.6, "mean_absolute_difference_in_changes_between_members_as_percent_of_their_mean_size": null}}}, {"quantity": "the film's energy over the compound's usual crystal, in meV per cation", "methods_and_checks": ["Single points, in VASP unless another code is named, on r²SCAN+rVV10 structures that the learned potential PET-MAD searched, at 0 K with static nuclei. One-shot HSE06 is HSE06's energy and levels on r²SCAN+rVV10's orbitals, without self-consistency. It hasn't been checked against measurements. A search with twice the effort, from another seed, found a lower form, by over 0.02 J/m², in 3 of 34 films with an ending or moved ions that keep their phase. The largest gain was 0.09 J/m², or 8% of their mean surface energy. The records give the forms so found, but a film with no such start may have missed as much."], "members": [{"member": "2 layers", "note": "It has left its phase, as it was cut.", "r²SCAN+rVV10": 977.9, "r²SCAN": 830.9, "PBEsol": 792.0, "LDA": 950.6, "one-shot HSE06": 759.0, "HSE06": 759.0}, {"member": "3 layers", "r²SCAN+rVV10": 745.7, "r²SCAN": 650.3, "PBEsol": 626.2, "LDA": 730.9, "one-shot HSE06": 619.1, "HSE06": 618.9}, {"member": "4 layers", "r²SCAN+rVV10": 576.2, "r²SCAN": 508.4, "PBEsol": 488.9, "LDA": 562.3, "one-shot HSE06": 487.4}, {"member": "5 layers", "r²SCAN+rVV10": 467.2, "r²SCAN": 415.8, "PBEsol": 400.8, "LDA": 457.0, "one-shot HSE06": 401.7}], "agreement": {"margin": 3.0, "all methods": {"on_each_member's_sign": {"agree": 4, "disagree": 0}, "on_each_pair's_order": {"agree": 6, "disagree": 0}}, "r²SCAN against r²SCAN+rVV10": {"on_each_member's_sign": {"agree": 4, "disagree": 0}, "on_each_pair's_order": {"agree": 6, "disagree": 0}, "mean_difference": -90.4, "mean_absolute_difference_as_percent_of_the_mean_size": 13.1, "mean_absolute_difference_in_changes_between_members_as_percent_of_their_mean_size": 18.5}, "PBEsol against r²SCAN+rVV10": {"on_each_member's_sign": {"agree": 4, "disagree": 0}, "on_each_pair's_order": {"agree": 6, "disagree": 0}, "mean_difference": -115.0, "mean_absolute_difference_as_percent_of_the_mean_size": 16.6, "mean_absolute_difference_in_changes_between_members_as_percent_of_their_mean_size": 23.0}, "LDA against r²SCAN+rVV10": {"on_each_member's_sign": {"agree": 4, "disagree": 0}, "on_each_pair's_order": {"agree": 6, "disagree": 0}, "mean_difference": -16.6, "mean_absolute_difference_as_percent_of_the_mean_size": 2.4, "mean_absolute_difference_in_changes_between_members_as_percent_of_their_mean_size": 3.1}, "one-shot HSE06 against r²SCAN+rVV10": {"on_each_member's_sign": {"agree": 4, "disagree": 0}, "on_each_pair's_order": {"agree": 6, "disagree": 0}, "mean_difference": -125.0, "mean_absolute_difference_as_percent_of_the_mean_size": 18.1, "mean_absolute_difference_in_changes_between_members_as_percent_of_their_mean_size": 29.3}, "HSE06 against r²SCAN+rVV10": {"on_each_member's_sign": {"agree": 2, "disagree": 0}, "on_each_pair's_order": {"agree": 1, "disagree": 0}, "mean_difference": -173.0, "mean_absolute_difference_as_percent_of_the_mean_size": 20.1, "mean_absolute_difference_in_changes_between_members_as_percent_of_their_mean_size": 39.7}}}, {"quantity": "the film's gap, in eV", "methods_and_checks": ["Single points, in VASP unless another code is named, on r²SCAN+rVV10 structures that the learned potential PET-MAD searched, at 0 K with static nuclei. One-shot HSE06 is HSE06's energy and levels on r²SCAN+rVV10's orbitals, without self-consistency. The crystals' ionisation energies in HSE06, one-shot or self-consistent, against 9 from photoemission on oxides and GaN: 7% off on average (our mark is 10%), and 3 are too large in size; the changes between them are 71% off (mark 50%), and 24 of 27 go the right way. This missed our marks. A search with twice the effort, from another seed, found a lower form, by over 0.02 J/m², in 3 of 34 films with an ending or moved ions that keep their phase. The largest gain was 0.09 J/m², or 8% of their mean surface energy. The records give the forms so found, but a film with no such start may have missed as much. One-shot gaps are wider than self-consistent ones by 10% in TiO2, 32% in CeO2, and within 5% of them in our other compounds that had both."], "members": [{"member": "2 layers", "note": "It has left its phase, as it was cut.", "r²SCAN+rVV10": 4.31, "one-shot HSE06": 5.49, "HSE06": 5.38}, {"member": "3 layers", "r²SCAN+rVV10": 4.12, "one-shot HSE06": 5.33, "HSE06": 5.21}, {"member": "4 layers", "r²SCAN+rVV10": 3.93, "one-shot HSE06": 5.13}, {"member": "5 layers", "r²SCAN+rVV10": 3.95, "one-shot HSE06": 5.15}], "agreement": {"margin": 0.05, "all methods": {"on_each_member's_sign": {"agree": 4, "disagree": 0}, "on_each_pair's_order": {"agree": 5, "disagree": 0, "too_close_to_tell": 1}}, "one-shot HSE06 against r²SCAN+rVV10": {"on_each_member's_sign": {"agree": 4, "disagree": 0}, "on_each_pair's_order": {"agree": 5, "disagree": 0, "too_close_to_tell": 1}, "mean_difference": 1.2, "mean_absolute_difference_as_percent_of_the_mean_size": 29.4, "mean_absolute_difference_in_changes_between_members_as_percent_of_their_mean_size": 6.9}, "HSE06 against r²SCAN+rVV10": {"on_each_member's_sign": {"agree": 2, "disagree": 0}, "on_each_pair's_order": {"agree": 1, "disagree": 0}, "mean_difference": 1.08, "mean_absolute_difference_as_percent_of_the_mean_size": 25.6, "mean_absolute_difference_in_changes_between_members_as_percent_of_their_mean_size": 10.5}}}, {"quantity": "the crystal's ionisation energy through the film's faces, as their mean, in eV", "methods_and_checks": ["Single points, in VASP unless another code is named, on r²SCAN+rVV10 structures that the learned potential PET-MAD searched, at 0 K with static nuclei. One-shot HSE06 is HSE06's energy and levels on r²SCAN+rVV10's orbitals, without self-consistency. The crystals' ionisation energies in HSE06, one-shot or self-consistent, against 9 from photoemission on oxides and GaN: 7% off on average (our mark is 10%), and 3 are too large in size; the changes between them are 71% off (mark 50%), and 24 of 27 go the right way. This missed our marks. A search with twice the effort, from another seed, found a lower form, by over 0.02 J/m², in 3 of 34 films with an ending or moved ions that keep their phase. The largest gain was 0.09 J/m², or 8% of their mean surface energy. The records give the forms so found, but a film with no such start may have missed as much. One-shot gaps are wider than self-consistent ones by 10% in TiO2, 32% in CeO2, and within 5% of them in our other compounds that had both."], "members": [{"member": "2 layers", "note": "It has left its phase, as it was cut."}, {"member": "3 layers", "r²SCAN+rVV10": 7.17, "one-shot HSE06": 7.91, "HSE06": 7.88}, {"member": "4 layers", "r²SCAN+rVV10": 7.25, "one-shot HSE06": 8.0}, {"member": "5 layers", "r²SCAN+rVV10": 7.24, "one-shot HSE06": 7.98}], "agreement": {"margin": 0.05, "all methods": {"on_each_member's_sign": {"agree": 3, "disagree": 0}, "on_each_pair's_order": {"agree": 2, "disagree": 0, "too_close_to_tell": 1}}, "one-shot HSE06 against r²SCAN+rVV10": {"on_each_member's_sign": {"agree": 3, "disagree": 0}, "on_each_pair's_order": {"agree": 2, "disagree": 0, "too_close_to_tell": 1}, "mean_difference": 0.743, "mean_absolute_difference_as_percent_of_the_mean_size": 10.3, "mean_absolute_difference_in_changes_between_members_as_percent_of_their_mean_size": 12.5}}}, {"quantity": "the energy of the change from the bare film, in eV for each pair of charges", "methods_and_checks": ["Single points, in VASP unless another code is named, on r²SCAN+rVV10 structures that the learned potential PET-MAD searched, at 0 K with static nuclei. One-shot HSE06 is HSE06's energy and levels on r²SCAN+rVV10's orbitals, without self-consistency. It hasn't been checked against measurements. A search with twice the effort, from another seed, found a lower form, by over 0.02 J/m², in 3 of 34 films with an ending or moved ions that keep their phase. The largest gain was 0.09 J/m², or 8% of their mean surface energy. The records give the forms so found, but a film with no such start may have missed as much."], "members": [{"member": "2 layers", "note": "It has left its phase, as it was cut.", "r²SCAN+rVV10": -1.501, "r²SCAN": -1.558, "PBEsol": -1.539, "LDA": -1.524, "one-shot HSE06": -1.785, "HSE06": -1.777}, {"member": "3 layers", "r²SCAN+rVV10": -0.318, "r²SCAN": -0.356, "PBEsol": -0.305, "LDA": -0.112, "one-shot HSE06": -0.264, "HSE06": -0.26}, {"member": "4 layers", "r²SCAN+rVV10": -0.455, "r²SCAN": -0.403, "PBEsol": -0.441, "LDA": -0.468, "one-shot HSE06": -0.326}, {"member": "5 layers", "r²SCAN+rVV10": -0.856, "r²SCAN": -0.772, "PBEsol": -0.81, "LDA": -0.848, "one-shot HSE06": -0.654}], "agreement": {"margin": 0.03, "all methods": {"on_each_member's_sign": {"agree": 4, "disagree": 0}, "on_each_pair's_order": {"agree": 6, "disagree": 0}}, "r²SCAN against r²SCAN+rVV10": {"on_each_member's_sign": {"agree": 4, "disagree": 0}, "on_each_pair's_order": {"agree": 6, "disagree": 0}, "mean_difference": 0.0102, "mean_absolute_difference_as_percent_of_the_mean_size": 7.4, "mean_absolute_difference_in_changes_between_members_as_percent_of_their_mean_size": 13.0}, "PBEsol against r²SCAN+rVV10": {"on_each_member's_sign": {"agree": 4, "disagree": 0}, "on_each_pair's_order": {"agree": 6, "disagree": 0}, "mean_difference": 0.00875, "mean_absolute_difference_as_percent_of_the_mean_size": 3.5, "mean_absolute_difference_in_changes_between_members_as_percent_of_their_mean_size": 6.4}, "LDA against r²SCAN+rVV10": {"on_each_member's_sign": {"agree": 4, "disagree": 0}, "on_each_pair's_order": {"agree": 6, "disagree": 0}, "mean_difference": 0.0445, "mean_absolute_difference_as_percent_of_the_mean_size": 8.0, "mean_absolute_difference_in_changes_between_members_as_percent_of_their_mean_size": 17.9}, "one-shot HSE06 against r²SCAN+rVV10": {"on_each_member's_sign": {"agree": 4, "disagree": 0}, "on_each_pair's_order": {"agree": 6, "disagree": 0}, "mean_difference": 0.0252, "mean_absolute_difference_as_percent_of_the_mean_size": 21.4, "mean_absolute_difference_in_changes_between_members_as_percent_of_their_mean_size": 38.8}, "HSE06 against r²SCAN+rVV10": {"on_each_member's_sign": {"agree": 2, "disagree": 0}, "on_each_pair's_order": {"agree": 1, "disagree": 0}, "mean_difference": -0.109, "mean_absolute_difference_as_percent_of_the_mean_size": 18.4, "mean_absolute_difference_in_changes_between_members_as_percent_of_their_mean_size": 28.2}}}, {"quantity": "the mean surface stress, in N/m", "methods_and_checks": ["Single points, in VASP unless another code is named, on r²SCAN+rVV10 structures that the learned potential PET-MAD searched, at 0 K with static nuclei. One-shot HSE06 is HSE06's energy and levels on r²SCAN+rVV10's orbitals, without self-consistency. It hasn't been checked against measurements. A search with twice the effort, from another seed, found a lower form, by over 0.02 J/m², in 3 of 34 films with an ending or moved ions that keep their phase. The largest gain was 0.09 J/m², or 8% of their mean surface energy. The records give the forms so found, but a film with no such start may have missed as much."], "members": [{"member": "2 layers", "note": "It has left its phase, as it was cut."}, {"member": "3 layers", "r²SCAN+rVV10": 3.6}, {"member": "4 layers", "r²SCAN+rVV10": 3.21}, {"member": "5 layers", "r²SCAN+rVV10": 3.32}]}, {"quantity": "the vacuum's level beside the polarisation's negative face, over that beside its positive one, in eV", "methods_and_checks": ["Single points, in VASP unless another code is named, on r²SCAN+rVV10 structures that the learned potential PET-MAD searched, at 0 K with static nuclei. One-shot HSE06 is HSE06's energy and levels on r²SCAN+rVV10's orbitals, without self-consistency. It hasn't been checked against measurements. A search with twice the effort, from another seed, found a lower form, by over 0.02 J/m², in 3 of 34 films with an ending or moved ions that keep their phase. The largest gain was 0.09 J/m², or 8% of their mean surface energy. The records give the forms so found, but a film with no such start may have missed as much."], "members": [{"member": "2 layers", "note": "It has left its phase, as it was cut.", "r²SCAN+rVV10": -0.04, "r²SCAN": -0.04, "PBEsol": -0.03, "LDA": -0.03}, {"member": "3 layers", "r²SCAN+rVV10": -0.12, "r²SCAN": -0.12, "PBEsol": -0.11, "LDA": -0.11}, {"member": "4 layers", "r²SCAN+rVV10": -0.23, "r²SCAN": -0.23, "PBEsol": -0.21, "LDA": -0.21}, {"member": "5 layers", "r²SCAN+rVV10": -0.29, "r²SCAN": -0.29, "PBEsol": -0.26, "LDA": -0.25}], "agreement": {"margin": 0.05, "all methods": {"on_each_member's_sign": {"agree": 3, "disagree": 0, "too_close_to_tell": 1}, "on_each_pair's_order": {"agree": 5, "disagree": 0, "too_close_to_tell": 1}}, "r²SCAN against r²SCAN+rVV10": {"on_each_member's_sign": {"agree": 3, "disagree": 0, "too_close_to_tell": 1}, "on_each_pair's_order": {"agree": 6, "disagree": 0}, "mean_difference": 0.0, "mean_absolute_difference_as_percent_of_the_mean_size": 0.0, "mean_absolute_difference_in_changes_between_members_as_percent_of_their_mean_size": 0.0}, "PBEsol against r²SCAN+rVV10": {"on_each_member's_sign": {"agree": 3, "disagree": 0, "too_close_to_tell": 1}, "on_each_pair's_order": {"agree": 5, "disagree": 0, "too_close_to_tell": 1}, "mean_difference": 0.0175, "mean_absolute_difference_as_percent_of_the_mean_size": 10.3, "mean_absolute_difference_in_changes_between_members_as_percent_of_their_mean_size": 8.1}, "LDA against r²SCAN+rVV10": {"on_each_member's_sign": {"agree": 3, "disagree": 0, "too_close_to_tell": 1}, "on_each_pair's_order": {"agree": 5, "disagree": 0, "too_close_to_tell": 1}, "mean_difference": 0.02, "mean_absolute_difference_as_percent_of_the_mean_size": 11.8, "mean_absolute_difference_in_changes_between_members_as_percent_of_their_mean_size": 11.6}}}, {"quantity": "the polar shift in the film's middle, as a percentage of the crystal's", "methods_and_checks": ["Single points, in VASP unless another code is named, on r²SCAN+rVV10 structures that the learned potential PET-MAD searched, at 0 K with static nuclei. One-shot HSE06 is HSE06's energy and levels on r²SCAN+rVV10's orbitals, without self-consistency. It hasn't been checked against measurements. A search with twice the effort, from another seed, found a lower form, by over 0.02 J/m², in 3 of 34 films with an ending or moved ions that keep their phase. The largest gain was 0.09 J/m², or 8% of their mean surface energy. The records give the forms so found, but a film with no such start may have missed as much."], "members": [{"member": "2 layers", "note": "It has left its phase, as it was cut."}, {"member": "3 layers", "r²SCAN+rVV10": 99.0}, {"member": "4 layers", "r²SCAN+rVV10": 106.0}, {"member": "5 layers", "r²SCAN+rVV10": 107.0}]}]}